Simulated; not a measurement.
{"formula": "Ba2PtO4", "space_group": "I4_1/acd", "property": "band gap under pressure", "method": {"name": "r²SCAN, from cells of slightly less and more volume with the shape and atoms relaxed, at 0 K", "program": "dft", "known_error": "In our tests of r²SCAN on nine mostly stiff crystals without moments, the gap's dE/d ln V was on average 1.0 eV from the measured one and its dE/dP 7 meV per GPa, though a soft crystal's error per GPa can be many times that."}, "notes": ["The remaining notes are on the crystal's structure and ground state.", "The ground state's two gaps alone don't show whether spin–orbit coupling has inverted the bands."], "caution": "Some of these results are doubtful; see the notes after them.", "structure": {"origin_choice": 2, "cell": {"a": 5.681, "c": 27.243}, "sites": [["Ba", "16d", 0, 0.25, 0.0509], ["Pt", "8a", 0, 0.25, 0.375], ["O", "16d", 0, 0.25, 0.2988], ["O", "16f", 0.2029, 0.4529, 0.125]], "relaxed_in": "r²SCAN", "starting_structure": "a calculated one from the Alexandria database"}, "values": {"gap_slope_with_pressure_meV_per_GPa": 10.4, "gap_slope_with_log_volume_eV": -1.2, "least_direct_gap_slope_with_log_volume_eV": -1.2, "hydrostatic_bulk_modulus_GPa": 115}, "ground_state": {"method": "r²SCAN", "program": "dft", "energy_above_hull_meV_per_atom": 42, "band_gap_eV": 0.21, "band_gap_with_spin_orbit_eV": 0.37, "magnetic_order": "none"}, "notes_on_the_results": {"notes": ["With 1% less and more volume (steps of 0.01 in ln V), and the shape and atoms relaxed, the pressure changes by +1.19 and −1.11 GPa, which is a bulk modulus of 115 GPa. Each 1% of volume changes a by 0.27% and c by 0.46%.", "The r²SCAN gap changes by +11 meV when squeezed and by −13 meV when stretched, so dE/d ln V is −1.20 eV and dE/dP is 10.4 meV per GPa.", "The gap stays direct, so the least direct gap has nearly the same slope.", "Spin–orbit coupling may invert the bands, and these values, which leave it out, could then be far off.", "The remaining notes are on the crystal's structure and ground state.", "In r²SCAN, a gap as narrow as this crystal's is often half the real one, or less."]}, "run_times": {"this_property": ["r²SCAN relaxation in a fixed cell, 5 runs (28 atoms, 100 k-points): from 9 s to 34 s (both of those: 4 steps) on 16 vCPUs, summing to 90 s.", "r²SCAN single point with band energies, 3 runs (28 atoms, 64 k-points, bands at 46 k-points): 25 to 33 s each on 16 vCPUs (Intel Xeon), summing to 83 s.", "Together these used 46 vCPU-minutes."]}}